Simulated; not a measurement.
{"film": "amorphous Sn–Zn oxide (Sn:Zn = 1:1)", "atoms_in_a_cell": {"Sn": 31, "Zn": 31, "O": 93}, "method": "Plane-wave PAW calculations in our DFT code, on periodic amorphous cells of 52 to 72 metal atoms, which a learned potential quenched and r²SCAN relaxed. The other methods are single points there, and the nuclei are at rest. DD-PBE0 has 1/ε∞ of exact exchange, and HISS is a double range-separated hybrid. DD-RSH-CAM has Thomas and Fermi's range here, counting any filled outer d shells, which isn't fitted to ε(q) as the published method's is. In the gaps that share is 0.263 and that range 1.29 Å⁻¹, while for ε∞ DD-PBE0's share is 1.11 over r²SCAN's ε∞ of the cell. The structures are from the one k-point (¼, ¼, ¼), and the levels and masses from a 2×2×2 mesh that includes Γ. Permittivities are by perturbation theory, with the field on a shifted 2×2×2 mesh in r²SCAN, and at that one k-point in DD-PBE0, which lowered a hybrid's ε∞ by 1% in a cell of InGaZnO₄. The middle of the smooth cutoff is at 540 eV, or 510 in the hybrids and 570 in TASK, and the ageing's trials were at 330.", "film's_making": "The film is modelled by 6 cubic and periodic cells of 155 atoms, with no surface and no hydrogen of their own. They're fully oxidised (Sn at +4, Zn at +2), so no cation dopes them, and they have no carriers. A learned potential cooled each from a melt, at 30 K/ps from 1,900 to 700 K, at no pressure. Its cations began mixed at random, and cells so small can't show whether they would separate. r²SCAN relaxed the cells to zero pressure, though a cube keeps a shear stress, mostly of 1 to 2 GPa, and aged them: it put a vacancy (neutral, and +2) or a proton at each O, or a hydride beside each metal atom, relaxed, undid that and relaxed again, and kept forms that were over 0.04 eV lower with no O–O or metal–metal bond. A wider search can still find lower ones. A sputtered or ALD film isn't made so, and its structure may differ.", "definitions": "The gap is from the highest filled level to the lowest empty one. The former is a localised tail state, so it isn't a Tauc gap. An edge's zero is the electrostatic potential within 0.5 Å of the O nuclei, less the free atom's, as a mean. It depends on the PAW datasets, so only changes between films in one method mean anything. Those aren't band offsets, since the zero moves with O's neighbours, as a core level does. The mass is the mean of three at the conduction band's minimum, with no carriers. The ions' part is harmonic and at fixed strain, and one soft mode can raise it greatly, so a film's is its cells' median. A metal atom is bonded to each O within 2.6 Å for Sn and 2.5 Å for Zn. The number of atoms that a state is spread over is the inverse of the sum of their shares' squares. Bragg strength is the mean of the three largest |⟨exp(ik·r)⟩|², and crystal-like atoms are counted by Steinhardt's q₆, each for the more ordered of the cations and the anions. A cell that passed 0.35 or 25% was dropped.", "known_errors": "The following tests are of the same methods in amorphous In–Ga–Zn oxides, and not in this film. In one cell of InGaZnO₄, Γ alone gave gaps within 0.05 eV (1.1%) of this mesh's in r²SCAN, TASK, HSE06, PBE0, DD-RSH-CAM and G₀W₀, and finer meshes raised r²SCAN's ε∞ by 0.4%. G₀W₀'s gap there, at Γ, was 21% wider from HSE06 than from r²SCAN. Before any ageing, eight cells of InGaZnO₄ that were three times as large had mean gaps at Γ 11 ± 4% narrower in r²SCAN and 7 ± 2% in HSE06 than eight of 168 atoms (with standard errors). So the gap isn't converged in size, probably since a larger cell holds a deeper tail state. In r²SCAN those cells were 1.3 ± 0.8% denser, and their mean bonds 0.1 to 0.2% longer. For ten cells drawn at random across the films, r²SCAN in VASP (at 600 eV, with its own PAW datasets) gave gaps at Γ 1.2 to 2.7% narrower than our DFT code's, and pressures of 0.8 to 1.1 GPa, which our DFT code's stiffnesses turn into 0.8 to 1.2% more volume. With harder datasets, at 750 eV and Γ alone, one of them had −0.6 GPa.", "lab_check": "Measured amorphous oxides with Sn, Si or Mg were compared with the nearest of our films, or with a mean of two. Films with W, Al, Hf or any other added cation weren't checked, nor were any masses, edges or permittivities. Four densities, of In–Si and In–Sn oxides, were 7.2% off in r²SCAN (root mean square), and their changes by 60% of the measured ones, which misses our bars of 5 and 50%. In–Si's three were 5 to 9% too high and In–Sn's 4% too low, but they were measured in different ways. With no bar set, ours were 16 and 21% denser than an ALD Sn–Zn oxide and SnO₂ from solution. The peaks of nine In–O, Sn–O and Zn–O bond lengths were 0.8% off (root mean square), within our bar of 2%. Against six measured gaps of oxides with Sn or Mg, HSE06's were 17 to 45% too narrow (31% on average), which misses our bar of 15%, r²SCAN's 63% and TASK's 36%, while DD-RSH-CAM's were on average 18% too wide. HISS's and DD-PBE0's were 12 and 15% off, either way (root mean squares). No method gave the changes from film to film better than guessing none, though the papers' ways of reading a gap differ by about as much as their films do. A measured gap is an extrapolated onset, which leaves out the tail states that set these.", "cell": 6, "structure_in_r²SCAN": {"cube's_side_Å": 12.3916, "positions_Å": ["Sn 8.881 1.972 2.797", "Sn 8.579 4.431 10.474", "Sn 7.884 12.118 0.751", "Sn 6.052 7.842 2.631", "Sn 7.697 2.615 8.062", "Sn 2.862 1.988 3.010", "Sn 10.554 9.052 10.634", "Sn 7.644 8.617 12.338", "Sn 10.636 4.223 7.586", "Sn 8.323 12.053 10.012", "Sn 6.912 6.866 6.075", "Sn 4.125 9.902 8.727", "Sn 11.688 12.134 10.796", "Sn 2.206 0.910 9.602", "Sn 7.617 9.114 8.886", "Sn 11.989 9.402 4.303", "Sn 8.361 9.574 4.805", "Sn 3.407 6.908 7.075", "Sn 10.559 5.929 12.301", "Sn 12.007 2.968 4.537", "Sn 8.189 5.274 1.878", "Sn 10.476 10.076 7.526", "Sn 1.781 9.563 6.513", "Sn 11.139 0.978 7.764", "Sn 3.884 8.997 0.005", "Sn 4.479 11.767 2.278", "Sn 2.875 7.678 3.330", "Sn 5.404 6.699 10.102", "Sn 1.343 6.795 11.596", "Sn 12.196 2.748 0.987", "Sn 5.829 2.272 5.348", "Zn 3.782 12.272 5.286", "Zn 4.812 4.377 7.565", "Zn 4.551 1.073 7.859", "Zn 0.884 6.253 5.152", "Zn 4.821 11.898 11.050", "Zn 2.590 4.444 9.451", "Zn 5.263 4.999 3.461", "Zn 8.783 4.184 5.124", "Zn 3.076 4.390 5.065", "Zn 9.524 2.100 12.049", "Zn 10.139 9.878 1.814", "Zn 5.908 2.636 1.321", "Zn 7.023 12.107 3.755", "Zn 1.635 4.867 2.144", "Zn 1.405 3.178 7.207", "Zn 0.818 12.109 2.772", "Zn 5.066 9.665 5.221", "Zn 2.964 2.740 12.053", "Zn 11.768 6.973 2.491", "Zn 7.077 11.718 7.024", "Zn 0.881 0.248 5.479", "Zn 0.883 9.566 0.962", "Zn 10.260 12.118 4.502", "Zn 12.079 3.174 10.405", "Zn 0.253 6.861 8.590", "Zn 1.037 9.695 10.043", "Zn 10.322 6.966 5.865", "Zn 4.203 5.477 0.622", "Zn 9.280 6.616 8.589", "Zn 2.201 12.153 0.027", "Zn 5.670 3.780 10.757", "O 6.959 1.692 3.757", "O 10.671 11.868 6.569", "O 1.092 4.211 5.430", "O 6.391 11.637 1.928", "O 1.770 2.223 1.179", "O 4.544 4.903 9.575", "O 8.558 10.164 0.835", "O 2.736 1.907 7.927", "O 2.249 11.509 6.157", "O 9.315 0.165 11.763", "O 8.568 10.721 8.044", "O 8.713 4.570 8.342", "O 12.233 11.451 4.257", "O 4.403 9.961 10.698", "O 1.441 7.459 7.042", "O 6.572 6.458 4.075", "O 12.329 3.872 2.695", "O 1.642 9.031 4.496", "O 11.645 7.358 4.567", "O 12.143 9.568 6.400", "O 2.619 8.696 1.618", "O 3.841 1.787 4.821", "O 12.238 7.967 10.203", "O 12.289 3.671 8.477", "O 7.251 2.927 10.040", "O 7.455 0.662 8.495", "O 4.405 6.491 2.326", "O 5.642 2.708 7.663", "O 3.808 11.028 0.567", "O 9.540 7.886 11.967", "O 11.028 6.224 7.603", "O 5.062 4.120 5.178", "O 5.767 8.957 0.853", "O 1.865 2.896 10.397", "O 3.121 3.976 3.081", "O 4.654 3.638 12.361", "O 8.836 3.943 3.230", "O 0.781 11.496 1.047", "O 8.517 10.053 10.554", "O 6.728 8.218 10.548", "O 6.736 12.091 11.344", "O 7.588 9.010 3.129", "O 4.551 8.738 3.641", "O 0.216 0.827 9.075", "O 6.854 5.483 10.786", "O 7.716 1.837 0.987", "O 4.254 7.050 11.724", "O 10.080 10.096 3.858", "O 12.168 7.024 0.411", "O 9.557 8.793 6.207", "O 10.733 4.211 5.577", "O 2.905 4.893 7.418", "O 9.989 3.004 10.445", "O 9.759 2.364 7.585", "O 7.636 2.965 6.077", "O 6.043 10.244 8.262", "O 10.058 6.182 1.883", "O 8.040 11.471 5.278", "O 3.398 0.893 11.320", "O 6.744 8.854 5.844", "O 6.378 4.418 1.973", "O 1.512 5.984 9.819", "O 5.286 6.172 6.919", "O 2.136 9.806 8.491", "O 5.113 11.326 4.180", "O 12.052 1.514 11.706", "O 8.916 4.601 0.117", "O 1.919 8.767 11.619", "O 4.199 7.753 8.849", "O 11.542 10.389 9.238", "O 1.321 11.645 10.667", "O 2.751 12.265 3.149", "O 10.366 2.167 1.401", "O 11.314 10.423 11.876", "O 11.912 4.314 12.130", "O 5.574 0.434 6.316", "O 3.914 12.033 9.005", "O 0.000 1.784 6.336", "O 0.989 1.573 3.857", "O 11.855 9.051 2.262", "O 4.491 1.413 1.900", "O 3.806 9.052 6.611", "O 10.189 0.217 9.431", "O 8.658 5.997 5.833", "O 7.441 7.272 8.094", "O 1.236 6.506 3.094", "O 9.724 8.496 8.854", "O 10.031 5.847 10.328", "O 2.231 5.405 0.361", "O 8.915 12.343 2.598", "O 7.345 7.000 1.233", "O 10.374 1.697 4.218", "O 3.036 6.487 5.067"], "greatest_shear_stress_from_being_held_cubic_GPa": 1.8}, "network_in_r²SCAN": {"percent_of_atoms_by_their_number_of_bonds": {"Sn": {"5": 29, "6": 68, "7": 3}, "Zn": {"3": 3, "4": 52, "5": 42, "6": 3}, "O": {"2": 2, "3": 57, "4": 40, "5": 1}}, "bonds'_quartiles_Å": {"Sn–O": [2.024, 2.064, 2.111], "Zn–O": [1.962, 2.006, 2.096]}, "percent_of_linked_polyhedra_that_share": {"a corner": 76, "an edge": 24, "a face": 0}, "radius_of_a_cell's_widest_void_to_the_nuclei_Å": 2.3, "Bragg_strength": 0.18, "percent_of_crystal-like_atoms": 5, "mean_Bader_charges_e": {"Sn": 2.54, "Zn": 1.33, "O": -1.29}}, "edge_states_in_HSE06": {"highest_filled": {"atoms_that_it_is_spread_over": 4, "percent_on": {"Sn": 1, "Zn": 10, "O": 89}}, "lowest_empty": {"atoms_that_it_is_spread_over": 139, "percent_on": {"Sn": 29, "Zn": 18, "O": 52}}}, "warnings_on_these_values": ["permittivities: soft_polar_mode", "DD-PBE0's ε∞: coarse_field_mesh"], "values": {"gap, in eV": {"r²SCAN": 1.15, "TASK": 2.01, "HSE06": 2.26, "HISS": 3.25, "DD-PBE0": 3.09, "DD-RSH-CAM": 3.94}, "valence edge against a reference at the O atoms, in eV": {"r²SCAN": -10.01, "TASK": -10.51, "HSE06": -10.85, "HISS": -11.91, "DD-PBE0": -11.36, "DD-RSH-CAM": -12.21}, "conduction edge against a reference at the O atoms, in eV": {"r²SCAN": -8.86, "TASK": -8.51, "HSE06": -8.59, "HISS": -8.66, "DD-PBE0": -8.27, "DD-RSH-CAM": -8.27}, "electron's effective mass, in m₀": {"r²SCAN": 0.22, "TASK": 0.271, "HSE06": 0.243}, "optical permittivity ε∞": {"r²SCAN": 4.29, "DD-PBE0": 3.84}, "ions' part of the static permittivity": {"r²SCAN": 10.3}, "density, in g/cm³": {"r²SCAN": 6.28}, "mean Sn–O bond, in Å": {"r²SCAN": 2.08}, "mean Zn–O bond, in Å": {"r²SCAN": 2.038}, "mean number of bonds of Sn": {"r²SCAN": 5.74}, "mean number of bonds of Zn": {"r²SCAN": 4.45}, "mean number of bonds of O": {"r²SCAN": 3.4}}, "ageing_in_r²SCAN": {"trials": 341, "distinct_lower_forms_found,_summed_over_their_rounds": 0, "lower_forms_taken": 0, "each_cell's_fall_in_energy_eV": [0.0], "like_trials_afterwards_at_random_sites": 24, "falls_of_over_0.04_eV_in_those": []}, "note_on_the_runs": "A run of the ageing, or of its test, holds up to about 50 relaxations, of which only the longest gives the steps and atoms below. A figure in a warning there is one run's.", "run_times": ["anneals by molecular dynamics, and relaxations with a learned potential, and not DFT, 3 runs (155 atoms): 110 to 900 s each on one shared H100.", "r²SCAN relaxation of the atoms and the volume, in our DFT code (155 atoms): 258 s on 16 vCPUs (Intel Xeon).", "rough r²SCAN relaxations that age the cell, in our DFT code, 114 runs (154 to 156 atoms): 184 to 1,485 s each on 8 vCPUs (AMD EPYC, Intel Xeon).", "permittivities by perturbation theory, in r²SCAN and then DD-PBE0, in our DFT code (155 atoms): 73 s on one H100.", "single points in r²SCAN, TASK, HSE06, HISS, DD-PBE0, DD-RSH-CAM, with the search for lower states, in our DFT code (155 atoms): 151 s on one H100.", "effective masses by perturbation theory, in r²SCAN, TASK and HSE06, in our DFT code (155 atoms): 21 s on one H100.", "r²SCAN relaxations that test the cell's ageing, in our DFT code (154 atoms): 1,195 s on 16 vCPUs (AMD EPYC)."]}